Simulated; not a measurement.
{"series": "On the (110) face of a rutile difluoride, a metal atom takes 2 C₂H₅ in exchange for the surface's halide", "what_changes": "the compound", "about": "These values are gathered from the members' own records, and the series may have further members that aren't given here. A pair of members is compared in the methods that have both. The methods disagree on it if two put it in opposite orders, each by more than any stated margin, and it's otherwise too close to tell if one is within that margin. Signs are counted likewise. A percentage is null where the mean size is within the margin. Agreement between methods doesn't show that they're right.", "quantities": [{"quantity": "the energy to take up the last ligand from its acid, in eV", "methods_and_checks": ["A model of a step in thermal atomic layer etching. Materials and reagents are varied systematically, so this pair needn't be a known or workable etch. Each value is the energy of its equation's right side less the left, so a large positive one is a very unfavourable step. What isn't in square brackets is a gas. Each gas is the one written molecule, though some would condense or form dimers, as those of Al and Ga do strongly. Plane-wave PAW DFT, with no zero-point terms. Learned potentials proposed the structures, r²SCAN+rVV10 converged them, and any other method is a single point on those. RPBE has no dispersion term, so can put a state that dispersion binds, as it does a large adsorbed molecule, far too high. This sort missed our check against the temperatures at which chlorosilanes and TiCl₄ begin to etch fluoride powders, which tests only an order. Over 17 cases, the energy of an atom's whole removal from one flat face in r²SCAN+rVV10 put 28 of 38 like pairs (74%) in the measured order, where the mark was 75% and chance gives 50%. Those cases rest on seven slabs, and no other ligand or sort of surface was tested. With two or more ligands on the atom, one search alone can miss a far lower form. "], "members": [{"member": "MgF₂", "note": "[Mg with 1 C₂H₅] + C₂H₆ → [Mg with 2 C₂H₅] + HF. With 2 C₂H₅, a form with a ligand on a neighbouring atom may lie lower.", "r²SCAN+rVV10": 3.85, "HSE06-D3(BJ)": 3.69, "rev-vdW-DF2": 3.8, "RPBE": 4.19, "ωB97M-V": 3.78}, {"member": "NiF₂", "note": "[Ni with 1 C₂H₅] + C₂H₆ → [Ni with 2 C₂H₅] + HF. rev-vdW-DF2 is less sure here. Its own record lists a doubt.", "r²SCAN+rVV10": 2.47, "HSE06-D3(BJ)": 2.84, "rev-vdW-DF2": 1.66, "RPBE": 2.37}, {"member": "ZnF₂", "note": "[Zn with 1 C₂H₅] + C₂H₆ → [Zn with 2 C₂H₅] + HF. With 2 C₂H₅, the Zn atom has moved 2.2 Å from its site, and is already partly removed. With 2 C₂H₅, a ligand is mainly bonded to a neighbouring Zn atom. By a learned potential, the surface with 2 C₂H₅ on its Zn atom and 2 F fewer is metastable by about 1.2 eV.", "r²SCAN+rVV10": 1.92, "HSE06-D3(BJ)": 1.63, "rev-vdW-DF2": 1.44, "RPBE": 1.21, "ωB97M-V": 1.86}], "agreement": {"margin": 0.03, "all methods but RPBE": {"on_each_member's_sign": {"agree": 3, "disagree": 0}, "on_each_pair's_order": {"agree": 3, "disagree": 0}}, "all methods": {"on_each_member's_sign": {"agree": 3, "disagree": 0}, "on_each_pair's_order": {"agree": 3, "disagree": 0}}, "HSE06-D3(BJ) against r²SCAN+rVV10": {"on_each_member's_sign": {"agree": 3, "disagree": 0}, "on_each_pair's_order": {"agree": 3, "disagree": 0}, "mean_difference": -0.0267, "mean_absolute_difference_as_percent_of_the_mean_size": 10.0, "mean_absolute_difference_in_changes_between_members_as_percent_of_their_mean_size": 34.2}, "rev-vdW-DF2 against r²SCAN+rVV10": {"on_each_member's_sign": {"agree": 3, "disagree": 0}, "on_each_pair's_order": {"agree": 3, "disagree": 0}, "mean_difference": -0.447, "mean_absolute_difference_as_percent_of_the_mean_size": 16.3, "mean_absolute_difference_in_changes_between_members_as_percent_of_their_mean_size": 39.4}, "ωB97M-V against r²SCAN+rVV10": {"on_each_member's_sign": {"agree": 2, "disagree": 0}, "on_each_pair's_order": {"agree": 1, "disagree": 0}, "mean_difference": -0.065, "mean_absolute_difference_as_percent_of_the_mean_size": 2.3, "mean_absolute_difference_in_changes_between_members_as_percent_of_their_mean_size": 0.5}, "RPBE against r²SCAN+rVV10": {"on_each_member's_sign": {"agree": 3, "disagree": 0}, "on_each_pair's_order": {"agree": 3, "disagree": 0}, "mean_difference": -0.157, "mean_absolute_difference_as_percent_of_the_mean_size": 14.0, "mean_absolute_difference_in_changes_between_members_as_percent_of_their_mean_size": 54.4}}}, {"quantity": "the energy for the atom to leave with its ligands, in eV", "methods_and_checks": ["A model of a step in thermal atomic layer etching. Materials and reagents are varied systematically, so this pair needn't be a known or workable etch. Each value is the energy of its equation's right side less the left, so a large positive one is a very unfavourable step. What isn't in square brackets is a gas. Each gas is the one written molecule, though some would condense or form dimers, as those of Al and Ga do strongly. Plane-wave PAW DFT, with no zero-point terms. Learned potentials proposed the structures, r²SCAN+rVV10 converged them, and any other method is a single point on those. RPBE has no dispersion term, so can put a state that dispersion binds, as it does a large adsorbed molecule, far too high. This sort missed our check against the temperatures at which chlorosilanes and TiCl₄ begin to etch fluoride powders, which tests only an order. Over 17 cases, the energy of an atom's whole removal from one flat face in r²SCAN+rVV10 put 28 of 38 like pairs (74%) in the measured order, where the mark was 75% and chance gives 50%. Those cases rest on seven slabs, and no other ligand or sort of surface was tested. With two or more ligands on the atom, one search alone can miss a far lower form. "], "members": [{"member": "MgF₂", "note": "[Mg with 2 C₂H₅] → [vacancy] + Mg(C₂H₅)₂. With 2 C₂H₅, a form with a ligand on a neighbouring atom may lie lower. In r²SCAN+rVV10 the vacancy can heal by 1.0 eV.", "r²SCAN+rVV10": 3.35, "HSE06-D3(BJ)": 3.13, "rev-vdW-DF2": 2.49, "RPBE": 0.69, "ωB97M-V": 3.08}, {"member": "NiF₂", "note": "[Ni with 2 C₂H₅] → [vacancy] + Ni(C₂H₅)₂. In r²SCAN+rVV10 the vacancy can heal by 0.9 eV. HSE06-D3(BJ) and rev-vdW-DF2 are less sure here. Its own record lists a doubt.", "r²SCAN+rVV10": 2.6, "HSE06-D3(BJ)": 1.9, "rev-vdW-DF2": 2.18, "RPBE": 0.01}, {"member": "ZnF₂", "note": "[Zn with 2 C₂H₅] → [vacancy] + Zn(C₂H₅)₂. With 2 C₂H₅, the Zn atom has moved 2.2 Å from its site, and is already partly removed. With 2 C₂H₅, a ligand is mainly bonded to a neighbouring Zn atom. By a learned potential, the surface with 2 C₂H₅ on its Zn atom and 2 F fewer is metastable by about 1.2 eV. In r²SCAN+rVV10 the vacancy can heal by 0.7 eV.", "r²SCAN+rVV10": 2.01, "HSE06-D3(BJ)": 1.74, "rev-vdW-DF2": 1.56, "RPBE": 0.15, "ωB97M-V": 1.81}], "agreement": {"margin": 0.03, "all methods but RPBE": {"on_each_member's_sign": {"agree": 3, "disagree": 0}, "on_each_pair's_order": {"agree": 3, "disagree": 0}}, "all methods": {"on_each_member's_sign": {"agree": 2, "disagree": 0, "too_close_to_tell": 1}, "on_each_pair's_order": {"agree": 2, "disagree": 1}}, "HSE06-D3(BJ) against r²SCAN+rVV10": {"on_each_member's_sign": {"agree": 3, "disagree": 0}, "on_each_pair's_order": {"agree": 3, "disagree": 0}, "mean_difference": -0.397, "mean_absolute_difference_as_percent_of_the_mean_size": 14.9, "mean_absolute_difference_in_changes_between_members_as_percent_of_their_mean_size": 35.8}, "rev-vdW-DF2 against r²SCAN+rVV10": {"on_each_member's_sign": {"agree": 3, "disagree": 0}, "on_each_pair's_order": {"agree": 3, "disagree": 0}, "mean_difference": -0.577, "mean_absolute_difference_as_percent_of_the_mean_size": 21.7, "mean_absolute_difference_in_changes_between_members_as_percent_of_their_mean_size": 32.8}, "ωB97M-V against r²SCAN+rVV10": {"on_each_member's_sign": {"agree": 2, "disagree": 0}, "on_each_pair's_order": {"agree": 1, "disagree": 0}, "mean_difference": -0.235, "mean_absolute_difference_as_percent_of_the_mean_size": 8.8, "mean_absolute_difference_in_changes_between_members_as_percent_of_their_mean_size": 5.2}, "RPBE against r²SCAN+rVV10": {"on_each_member's_sign": {"agree": 2, "disagree": 0, "too_close_to_tell": 1}, "on_each_pair's_order": {"agree": 2, "disagree": 1}, "mean_difference": -2.37, "mean_absolute_difference_as_percent_of_the_mean_size": 89.3, "mean_absolute_difference_in_changes_between_members_as_percent_of_their_mean_size": 59.7}}}, {"quantity": "the energy of the whole removal from this site, in eV", "methods_and_checks": ["A model of a step in thermal atomic layer etching. Materials and reagents are varied systematically, so this pair needn't be a known or workable etch. Each value is the energy of its equation's right side less the left, so a large positive one is a very unfavourable step. What isn't in square brackets is a gas. Each gas is the one written molecule, though some would condense or form dimers, as those of Al and Ga do strongly. Plane-wave PAW DFT, with no zero-point terms. Learned potentials proposed the structures, r²SCAN+rVV10 converged them, and any other method is a single point on those. RPBE has no dispersion term, so can put a state that dispersion binds, as it does a large adsorbed molecule, far too high. This sort missed our check against the temperatures at which chlorosilanes and TiCl₄ begin to etch fluoride powders, which tests only an order. Over 17 cases, the energy of an atom's whole removal from one flat face in r²SCAN+rVV10 put 28 of 38 like pairs (74%) in the measured order, where the mark was 75% and chance gives 50%. Those cases rest on seven slabs, and no other ligand or sort of surface was tested. With two or more ligands on the atom, one search alone can miss a far lower form. "], "members": [{"member": "MgF₂", "note": "[surface] + 2 C₂H₆ → [vacancy] + Mg(C₂H₅)₂ + 2 HF. In r²SCAN+rVV10 the vacancy can heal by 1.0 eV.", "r²SCAN+rVV10": 10.83, "HSE06-D3(BJ)": 10.3, "rev-vdW-DF2": 9.86, "RPBE": 8.76, "ωB97M-V": 10.43}, {"member": "NiF₂", "note": "[surface] + 2 C₂H₆ → [vacancy] + Ni(C₂H₅)₂ + 2 HF. The Ni ion's spin changes, on which methods differ much. In r²SCAN+rVV10 the vacancy can heal by 0.9 eV. HSE06-D3(BJ) and rev-vdW-DF2 are less sure here. Its own record lists a doubt.", "r²SCAN+rVV10": 7.33, "HSE06-D3(BJ)": 7.23, "rev-vdW-DF2": 5.22, "RPBE": 4.35, "ωB97M-V": 7.79}, {"member": "ZnF₂", "note": "[surface] + 2 C₂H₆ → [vacancy] + Zn(C₂H₅)₂ + 2 HF. In r²SCAN+rVV10 the vacancy can heal by 0.7 eV.", "r²SCAN+rVV10": 6.06, "HSE06-D3(BJ)": 5.46, "rev-vdW-DF2": 4.99, "RPBE": 3.78, "ωB97M-V": 5.82}], "agreement": {"margin": 0.03, "all methods but RPBE": {"on_each_member's_sign": {"agree": 3, "disagree": 0}, "on_each_pair's_order": {"agree": 3, "disagree": 0}}, "all methods": {"on_each_member's_sign": {"agree": 3, "disagree": 0}, "on_each_pair's_order": {"agree": 3, "disagree": 0}}, "HSE06-D3(BJ) against r²SCAN+rVV10": {"on_each_member's_sign": {"agree": 3, "disagree": 0}, "on_each_pair's_order": {"agree": 3, "disagree": 0}, "mean_difference": -0.41, "mean_absolute_difference_as_percent_of_the_mean_size": 5.1, "mean_absolute_difference_in_changes_between_members_as_percent_of_their_mean_size": 10.5}, "rev-vdW-DF2 against r²SCAN+rVV10": {"on_each_member's_sign": {"agree": 3, "disagree": 0}, "on_each_pair's_order": {"agree": 3, "disagree": 0}, "mean_difference": -1.38, "mean_absolute_difference_as_percent_of_the_mean_size": 17.1, "mean_absolute_difference_in_changes_between_members_as_percent_of_their_mean_size": 23.9}, "ωB97M-V against r²SCAN+rVV10": {"on_each_member's_sign": {"agree": 3, "disagree": 0}, "on_each_pair's_order": {"agree": 3, "disagree": 0}, "mean_difference": -0.06, "mean_absolute_difference_as_percent_of_the_mean_size": 4.5, "mean_absolute_difference_in_changes_between_members_as_percent_of_their_mean_size": 18.0}, "RPBE against r²SCAN+rVV10": {"on_each_member's_sign": {"agree": 3, "disagree": 0}, "on_each_pair's_order": {"agree": 3, "disagree": 0}, "mean_difference": -2.44, "mean_absolute_difference_as_percent_of_the_mean_size": 30.3, "mean_absolute_difference_in_changes_between_members_as_percent_of_their_mean_size": 19.1}}}, {"quantity": "the energy of the whole removal from the bulk crystal, in eV", "methods_and_checks": ["A model of a step in thermal atomic layer etching. Materials and reagents are varied systematically, so this pair needn't be a known or workable etch. Each value is the energy of its equation's right side less the left, so a large positive one is a very unfavourable step. What isn't in square brackets is a gas. Each gas is the one written molecule, though some would condense or form dimers, as those of Al and Ga do strongly. Plane-wave PAW DFT, with no zero-point terms. Learned potentials proposed the structures, r²SCAN+rVV10 converged them, and any other method is a single point on those. RPBE has no dispersion term, so can put a state that dispersion binds, as it does a large adsorbed molecule, far too high. This sort missed our check against the temperatures at which chlorosilanes and TiCl₄ begin to etch fluoride powders, which tests only an order. Over 17 cases, the energy of an atom's whole removal from one flat face in r²SCAN+rVV10 put 28 of 38 like pairs (74%) in the measured order, where the mark was 75% and chance gives 50%. Those cases rest on seven slabs, and no other ligand or sort of surface was tested. With two or more ligands on the atom, one search alone can miss a far lower form. "], "members": [{"member": "MgF₂", "note": "[Mg's share of the crystal] + 2 C₂H₆ → Mg(C₂H₅)₂ + 2 HF.", "r²SCAN+rVV10": 9.0, "HSE06-D3(BJ)": 8.58, "rev-vdW-DF2": 8.25, "RPBE": 7.42, "ωB97M-V": 8.65}, {"member": "NiF₂", "note": "[Ni's share of the crystal] + 2 C₂H₆ → Ni(C₂H₅)₂ + 2 HF. The Ni ion's spin changes, on which methods differ much. Its own record lists a doubt.", "r²SCAN+rVV10": 5.37, "HSE06-D3(BJ)": 5.42, "rev-vdW-DF2": 3.7, "RPBE": 3.26, "ωB97M-V": 5.79}, {"member": "ZnF₂", "note": "[Zn's share of the crystal] + 2 C₂H₆ → Zn(C₂H₅)₂ + 2 HF.", "r²SCAN+rVV10": 4.88, "HSE06-D3(BJ)": 4.45, "rev-vdW-DF2": 4.07, "RPBE": 3.23, "ωB97M-V": 4.69}], "agreement": {"margin": 0.03, "all methods but RPBE": {"on_each_member's_sign": {"agree": 3, "disagree": 0}, "on_each_pair's_order": {"agree": 2, "disagree": 1}}, "all methods": {"on_each_member's_sign": {"agree": 3, "disagree": 0}, "on_each_pair's_order": {"agree": 2, "disagree": 1}}, "HSE06-D3(BJ) against r²SCAN+rVV10": {"on_each_member's_sign": {"agree": 3, "disagree": 0}, "on_each_pair's_order": {"agree": 3, "disagree": 0}, "mean_difference": -0.267, "mean_absolute_difference_as_percent_of_the_mean_size": 4.7, "mean_absolute_difference_in_changes_between_members_as_percent_of_their_mean_size": 11.7}, "rev-vdW-DF2 against r²SCAN+rVV10": {"on_each_member's_sign": {"agree": 3, "disagree": 0}, "on_each_pair's_order": {"agree": 2, "disagree": 1}, "mean_difference": -1.08, "mean_absolute_difference_as_percent_of_the_mean_size": 16.8, "mean_absolute_difference_in_changes_between_members_as_percent_of_their_mean_size": 22.3}, "ωB97M-V against r²SCAN+rVV10": {"on_each_member's_sign": {"agree": 3, "disagree": 0}, "on_each_pair's_order": {"agree": 3, "disagree": 0}, "mean_difference": -0.04, "mean_absolute_difference_as_percent_of_the_mean_size": 5.0, "mean_absolute_difference_in_changes_between_members_as_percent_of_their_mean_size": 18.7}, "RPBE against r²SCAN+rVV10": {"on_each_member's_sign": {"agree": 3, "disagree": 0}, "on_each_pair's_order": {"agree": 2, "disagree": 0, "too_close_to_tell": 1}, "mean_difference": -1.78, "mean_absolute_difference_as_percent_of_the_mean_size": 27.7, "mean_absolute_difference_in_changes_between_members_as_percent_of_their_mean_size": 12.9}}}, {"quantity": "the energy to take up the last ligand from another reagent, in eV", "methods_and_checks": ["A model of a step in thermal atomic layer etching. Materials and reagents are varied systematically, so this pair needn't be a known or workable etch. Each value is the energy of its equation's right side less the left, so a large positive one is a very unfavourable step. What isn't in square brackets is a gas. Each gas is the one written molecule, though some would condense or form dimers, as those of Al and Ga do strongly. Plane-wave PAW DFT, with no zero-point terms. Learned potentials proposed the structures, r²SCAN+rVV10 converged them, and any other method is a single point on those. RPBE has no dispersion term, so can put a state that dispersion binds, as it does a large adsorbed molecule, far too high. This sort missed our check against the temperatures at which chlorosilanes and TiCl₄ begin to etch fluoride powders, which tests only an order. Over 17 cases, the energy of an atom's whole removal from one flat face in r²SCAN+rVV10 put 28 of 38 like pairs (74%) in the measured order, where the mark was 75% and chance gives 50%. Those cases rest on seven slabs, and no other ligand or sort of surface was tested. With two or more ligands on the atom, one search alone can miss a far lower form. "], "members": [{"member": "MgF₂", "note": "[Mg with 1 C₂H₅] + Zn(C₂H₅)₂ → [Mg with 2 C₂H₅] + ZnF(C₂H₅). With 2 C₂H₅, a form with a ligand on a neighbouring atom may lie lower.", "r²SCAN+rVV10": 2.54, "HSE06-D3(BJ)": 2.47, "rev-vdW-DF2": 2.53, "RPBE": 2.9, "ωB97M-V": 2.52}, {"member": "NiF₂", "note": "[Ni with 1 C₂H₅] + Zn(C₂H₅)₂ → [Ni with 2 C₂H₅] + ZnF(C₂H₅). rev-vdW-DF2 is less sure here. Its own record lists a doubt.", "r²SCAN+rVV10": 1.15, "HSE06-D3(BJ)": 1.62, "rev-vdW-DF2": 0.39, "RPBE": 1.09}, {"member": "ZnF₂", "note": "[Zn with 1 C₂H₅] + Zn(C₂H₅)₂ → [Zn with 2 C₂H₅] + ZnF(C₂H₅). With 2 C₂H₅, the Zn atom has moved 2.2 Å from its site, and is already partly removed. With 2 C₂H₅, a ligand is mainly bonded to a neighbouring Zn atom. By a learned potential, the surface with 2 C₂H₅ on its Zn atom and 2 F fewer is metastable by about 1.2 eV.", "r²SCAN+rVV10": 0.6, "HSE06-D3(BJ)": 0.41, "rev-vdW-DF2": 0.18, "RPBE": -0.08, "ωB97M-V": 0.6}], "agreement": {"margin": 0.03, "all methods but RPBE": {"on_each_member's_sign": {"agree": 3, "disagree": 0}, "on_each_pair's_order": {"agree": 3, "disagree": 0}}, "all methods": {"on_each_member's_sign": {"agree": 2, "disagree": 1}, "on_each_pair's_order": {"agree": 3, "disagree": 0}}, "HSE06-D3(BJ) against r²SCAN+rVV10": {"on_each_member's_sign": {"agree": 3, "disagree": 0}, "on_each_pair's_order": {"agree": 3, "disagree": 0}, "mean_difference": 0.07, "mean_absolute_difference_as_percent_of_the_mean_size": 17.0, "mean_absolute_difference_in_changes_between_members_as_percent_of_their_mean_size": 34.0}, "rev-vdW-DF2 against r²SCAN+rVV10": {"on_each_member's_sign": {"agree": 3, "disagree": 0}, "on_each_pair's_order": {"agree": 3, "disagree": 0}, "mean_difference": -0.397, "mean_absolute_difference_as_percent_of_the_mean_size": 27.7, "mean_absolute_difference_in_changes_between_members_as_percent_of_their_mean_size": 38.7}, "ωB97M-V against r²SCAN+rVV10": {"on_each_member's_sign": {"agree": 2, "disagree": 0}, "on_each_pair's_order": {"agree": 1, "disagree": 0}, "mean_difference": -0.01, "mean_absolute_difference_as_percent_of_the_mean_size": 0.6, "mean_absolute_difference_in_changes_between_members_as_percent_of_their_mean_size": 1.0}, "RPBE against r²SCAN+rVV10": {"on_each_member's_sign": {"agree": 2, "disagree": 1}, "on_each_pair's_order": {"agree": 3, "disagree": 0}, "mean_difference": -0.127, "mean_absolute_difference_as_percent_of_the_mean_size": 25.6, "mean_absolute_difference_in_changes_between_members_as_percent_of_their_mean_size": 53.6}}}, {"quantity": "the energy of the whole removal from this site by that reagent, in eV", "methods_and_checks": ["A model of a step in thermal atomic layer etching. Materials and reagents are varied systematically, so this pair needn't be a known or workable etch. Each value is the energy of its equation's right side less the left, so a large positive one is a very unfavourable step. What isn't in square brackets is a gas. Each gas is the one written molecule, though some would condense or form dimers, as those of Al and Ga do strongly. Plane-wave PAW DFT, with no zero-point terms. Learned potentials proposed the structures, r²SCAN+rVV10 converged them, and any other method is a single point on those. RPBE has no dispersion term, so can put a state that dispersion binds, as it does a large adsorbed molecule, far too high. This sort missed our check against the temperatures at which chlorosilanes and TiCl₄ begin to etch fluoride powders, which tests only an order. Over 17 cases, the energy of an atom's whole removal from one flat face in r²SCAN+rVV10 put 28 of 38 like pairs (74%) in the measured order, where the mark was 75% and chance gives 50%. Those cases rest on seven slabs, and no other ligand or sort of surface was tested. With two or more ligands on the atom, one search alone can miss a far lower form. "], "members": [{"member": "MgF₂", "note": "[surface] + 2 Zn(C₂H₅)₂ → [vacancy] + Mg(C₂H₅)₂ + 2 ZnF(C₂H₅). In r²SCAN+rVV10 the vacancy can heal by 1.0 eV.", "r²SCAN+rVV10": 8.2, "HSE06-D3(BJ)": 7.86, "rev-vdW-DF2": 7.32, "RPBE": 6.19, "ωB97M-V": 7.9}, {"member": "NiF₂", "note": "[surface] + 2 Zn(C₂H₅)₂ → [vacancy] + Ni(C₂H₅)₂ + 2 ZnF(C₂H₅). The Ni ion's spin changes, on which methods differ much. In r²SCAN+rVV10 the vacancy can heal by 0.9 eV. HSE06-D3(BJ) and rev-vdW-DF2 are less sure here. Its own record lists a doubt.", "r²SCAN+rVV10": 4.7, "HSE06-D3(BJ)": 4.8, "rev-vdW-DF2": 2.69, "RPBE": 1.78, "ωB97M-V": 5.26}, {"member": "ZnF₂", "note": "[surface] + Zn(C₂H₅)₂ → [vacancy] + 2 ZnF(C₂H₅). In r²SCAN+rVV10 the vacancy can heal by 0.7 eV.", "r²SCAN+rVV10": 3.42, "HSE06-D3(BJ)": 3.03, "rev-vdW-DF2": 2.46, "RPBE": 1.22, "ωB97M-V": 3.29}], "agreement": {"margin": 0.03, "all methods but RPBE": {"on_each_member's_sign": {"agree": 3, "disagree": 0}, "on_each_pair's_order": {"agree": 3, "disagree": 0}}, "all methods": {"on_each_member's_sign": {"agree": 3, "disagree": 0}, "on_each_pair's_order": {"agree": 3, "disagree": 0}}, "HSE06-D3(BJ) against r²SCAN+rVV10": {"on_each_member's_sign": {"agree": 3, "disagree": 0}, "on_each_pair's_order": {"agree": 3, "disagree": 0}, "mean_difference": -0.21, "mean_absolute_difference_as_percent_of_the_mean_size": 5.1, "mean_absolute_difference_in_changes_between_members_as_percent_of_their_mean_size": 10.3}, "rev-vdW-DF2 against r²SCAN+rVV10": {"on_each_member's_sign": {"agree": 3, "disagree": 0}, "on_each_pair's_order": {"agree": 3, "disagree": 0}, "mean_difference": -1.28, "mean_absolute_difference_as_percent_of_the_mean_size": 23.6, "mean_absolute_difference_in_changes_between_members_as_percent_of_their_mean_size": 23.6}, "ωB97M-V against r²SCAN+rVV10": {"on_each_member's_sign": {"agree": 3, "disagree": 0}, "on_each_pair's_order": {"agree": 3, "disagree": 0}, "mean_difference": 0.0433, "mean_absolute_difference_as_percent_of_the_mean_size": 6.1, "mean_absolute_difference_in_changes_between_members_as_percent_of_their_mean_size": 18.0}, "RPBE against r²SCAN+rVV10": {"on_each_member's_sign": {"agree": 3, "disagree": 0}, "on_each_pair's_order": {"agree": 3, "disagree": 0}, "mean_difference": -2.38, "mean_absolute_difference_as_percent_of_the_mean_size": 43.7, "mean_absolute_difference_in_changes_between_members_as_percent_of_their_mean_size": 19.0}}}]}